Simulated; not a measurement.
{"formula": "Sc2Cu2Ga3", "space_group": "Cmcm", "property": "relaxed structure and formation energy", "method": {"name": "r²SCAN", "program": "dft", "known_error": "On alloys and other crystals with few anions or none in our tests, it missed measured formation enthalpies by 0.05 eV per atom and volumes by 1.5% on average. Its competing phases and elements may have used any of our builds. Put on one zero, their energies agreed within 0.13 meV per atom in nine of ten, but about one magnetic run in fifty ended in another state."}, "notes": ["A learned potential took the relaxation's first steps, and DFT finished it. No distortion of lower symmetry was looked for, except any that an order of spins or orbitals brings, so the crystal may be unstable against one.", "The hull is built from a list of measured and predicted phases of these elements, in the same method. Most of those were relaxed by a learned potential and then loosely by DFT, which in a few left the potential's cell as it was.", "In our tests the cohesive energies of 22 transition metals missed by 0.4 eV per atom on average, and a compound carries its elements' errors in proportion.", "The states at the Fermi level are averaged over about 0.1 eV.", "A label such as Sc1 counts that element's sites, in the structure's order.", "The formation energy is relative to hcp Sc (ferromagnetic in r²SCAN, unlike the real metal; the moments lower that metal by about 40 meV per Sc atom), fcc Cu and α-Ga.", "Our list of phases has no other structure of this formula, so none was compared."], "structure": {"cell": {"a": 4, "b": 17.308, "c": 6.733}, "sites": [["Sc", "4c", 0, 0.0493, 0.25], ["Sc", "4c", 0, 0.8424, 0.25], ["Cu", "8f", 0, 0.3053, 0.5583], ["Ga", "4c", 0, 0.2238, 0.25], ["Ga", "8f", 0, 0.4357, 0.0673]], "relaxed_in": "r²SCAN", "before_relaxation": {"source": "a calculated one from the Alexandria database", "space_group": "Cmcm", "cell": {"a": 4.036, "b": 17.482, "c": 6.789}, "sites": [["Sc", "4c", 0, 0.0484, 0.25], ["Sc", "4c", 0, 0.8426, 0.25], ["Cu", "8f", 0, 0.3052, 0.5577], ["Ga", "4c", 0, 0.2233, 0.25], ["Ga", "8f", 0, 0.4355, 0.0666]]}}, "values": {"formation_energy_eV_per_atom": -0.484, "energy_above_hull_meV_per_atom": 56, "cohesive_energy_eV_per_atom": 3.96, "band_gap_eV": 0.0, "states_at_fermi_level_per_eV_per_atom": 0.5, "unenhanced_sommerfeld_coefficient_mJ_per_K2_per_mol_of_atoms": 1.18, "density_g_per_cm3": 6.07, "volume_Å3_per_atom": 16.65, "magnetic_order": "none", "dimensions_of_bonding": 3, "is_polar": false, "nearest_neighbours_Å": {"Ga–Ga": 2.4, "Cu–Ga": 2.41, "Sc–Ga": 2.85}, "neighbours": {"Sc1": "9 Ga (4 at 2.94, 1 at 3.02 and 4 at 3.06 Å), 4 Cu at 3.46 Å and 1 Sc at 3.58 Å", "Sc2": "6 Ga (4 at 2.85 and 2 at 2.87 Å), 6 Cu (2 at 2.86 and 4 at 2.95 Å) and 1 Sc at 3.58 Å [2 more Ga at 3.56 Å]", "Cu": "4 Ga (1 at 2.41, 2 at 2.43 and 1 at 2.51 Å), 3 Cu (1 at 2.58 and 2 at 2.88 Å) and 3 Sc (1 at 2.86 and 2 at 2.95 Å)", "Ga1": "6 Cu (4 at 2.43 and 2 at 2.51 Å) and 3 Sc (2 at 2.87 and 1 at 3.02 Å)", "Ga2": "2 Ga at 2.40 and 2.46 Å, 1 Cu at 2.41 Å and 6 Sc (2 at 2.85, 2 at 2.94 and 2 at 3.06 Å)"}, "lowest_mixture_of_other_formulas": [{"formula": "Sc2CuGa3", "space_group": "P3m1", "share_of_atoms": 0.714, "formation_energy_eV_per_atom": -0.629, "structure_is_by_analogy": true}, {"formula": "Sc3Cu8Ga4", "space_group": "Fm-3m", "share_of_atoms": 0.238, "formation_energy_eV_per_atom": -0.37, "structure_is_by_analogy": true}, {"formula": "Cu5Ga", "space_group": "P-62m", "share_of_atoms": 0.048, "formation_energy_eV_per_atom": -0.075, "structure_is_by_analogy": true}], "energy_above_that_mixture_meV_per_atom": 56}, "notes_on_the_results": {"notes": ["No lower state came from starting with parallel or opposed spins."]}, "run_times": {"relaxation_and_ground_state": ["The learned potential PET-MAD, first guess at the structure, which DFT may not use (14 atoms): 12 s on 4 vCPUs (AMD EPYC).", "r²SCAN single point, 3 runs (14 atoms): from 24 s (162 k-points, light settings) to 74 s (48 k-points, spin-polarised) on 4 vCPUs (Intel Xeon), summing to 2.5 min.", "r²SCAN single point, 9 runs: from 11 s (14 atoms, 162 k-points, spin-polarised, light settings) to 49 s (28 atoms, 80 k-points, spin-polarised, light settings) on 16 vCPUs, summing to 3.5 min.", "r²SCAN relaxation, 2 runs (14 atoms): 10 s (400 k-points, 3 steps) and 16 s (200 k-points, 5 steps) on 16 vCPUs.", "r²SCAN single point with band energies (14 atoms, 200 k-points, bands at 186 k-points): 11 s on 16 vCPUs (AMD EPYC).", "Together these used 77 vCPU-minutes."]}}